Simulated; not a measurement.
{"formula": "ZrO2", "space_group": "P2_1/c", "property": "relaxed structure and ground state", "method": {"name": "LAK", "program": "VASP 6.6.1", "in_general": "The crystal is relaxed with density functional theory in VASP, a plane-wave PAW code, using LAK, a meta-GGA functional, with spin. DFT starts from a learned potential's guess (PET-MAD or PET-OMat) where that lies near the starting structure, and from the starting structure too where the guess goes far. A few collinear magnetic orders are tried wherever a moment survives, and the relaxation keeps the starting symmetry unless such an order lowers it. All this is at 0 K, for perfectly ordered crystals, without zero-point energy, spin–orbit coupling, a Hubbard U or long-range dispersion forces. VASP gives the energies, forces and stresses, and our own optimiser moves the atoms and the cell, with the stress corrected for the finite cutoff."}, "structure": {"cell": {"a": 5.209, "b": 5.239, "c": 5.417, "beta": 99.26}, "sites": [["Zr", "4e", 0.2259, 0.0414, 0.2886], ["O", "4e", 0.0473, 0.7443, 0.5279], ["O", "4e", 0.4374, 0.1807, 0.6436]], "relaxed_in": "LAK", "starting_structure": "a measured one from the Crystallography Open Database", "before_relaxation": {"space_group": "P2_1/c", "cell": {"a": 5.148, "b": 5.21, "c": 5.316, "beta": 99.21}, "sites": [["Zr", "4e", 0.2247, 0.0399, 0.2909], ["O", "4e", 0.051, 0.7401, 0.522], ["O", "4e", 0.432, 0.171, 0.658]]}}, "values": {"volume_Å3_per_atom": 12.16, "density_g_per_cm3": 5.61, "formation_energy_eV_per_atom": -3.761, "band_gap_eV": 4.29, "least_direct_gap_eV": 4.32, "magnetic_order": "none"}, "measured": ["Measured at 298 K: a = 5.148 Å, b = 5.210 Å, c = 5.316 Å and β = 99.21° (Suzuki-Muresan et al., Journal of Applied Crystallography, 2010; COD 2300296). The relaxed volume is 3.7% larger. In the measured cell, the relaxed fractional coordinates put every atom within 0.10 Å of its measured place."], "notes_on_the_results": {"notes": ["Relaxed ZrO₂: space group P2_1/c, 12 atoms in the primitive cell, 12.16 Å³ per atom, 5.61 g/cm³", "Neighbours: Zr has 7 O at 2.06 to 2.31 Å. O1 has 4 Zr at 2.16 to 2.31 Å. O2 has 3 Zr (1 at 2.06, 1 at 2.09 and 1 at 2.18 Å). The shortest Zr–Zr distance is 3.39 Å.", "Formation energy: −3.761 eV per atom, from hcp Zr (space group P6_3/mmc) and O₂ molecules.", "Magnetism: no moments survive from a start with parallel spins.", "Band gap (LAK): 4.29 eV, indirect, from Γ to a point near k = (0.44, 0, 0.21). The least direct gap is 4.32 eV, at a point near k = (0.44, 0, 0.14). Here k is in the reciprocal axes of the conventional cell."]}, "run_times": {"this_calculation": ["VASP, LAK single point, 2 runs (12 atoms): 4.3 min (36 k-points, spin-polarised, light settings) and 5.5 min (126 k-points) on 4 vCPUs (AMD EPYC).", "The learned potential PET-OMat, finite-difference Hessian to precondition DFT's relaxation (12 atoms): 13 s on 4 vCPUs (AMD EPYC).", "VASP, LAK relaxation (12 atoms, 36 k-points, 5 steps): 11 min on 4 vCPUs (AMD EPYC).", "VASP, LAK single point with band energies (12 atoms, 72 k-points, bands at 225 k-points): 5.0 min on 16 vCPUs (Intel Xeon).", "Together these used 2.7 vCPU-hours."]}}